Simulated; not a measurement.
{"formula": "Ca2Mg2Bi3", "space_group": "C2/m", "property": "relaxed structure and formation energy", "method": {"name": "r²SCAN+rVV10", "program": "dft"}, "notes": ["A learned potential took the relaxation's first steps, and DFT finished it. No distortion of lower symmetry was looked for, except any that an order of spins or orbitals brings, so the crystal may be unstable against one.", "The values with spin–orbit coupling rest on a further run, with no atom moved. All the others leave it out. In our tests on four compounds of Pb, formation energies lay 0.12 eV per atom below measured enthalpies on average without the coupling, and 0.03 below with it.", "The hull is built from a list of measured and predicted phases of these elements, in the same method. Most of those were relaxed by a learned potential and then loosely by DFT, which in a few left the potential's cell as it was.", "Without spin–orbit coupling, which lowers free atoms of Tl, Pb, Bi and Po, the cohesive energy is too high.", "A label such as Ca1 counts that element's sites, in the structure's order.", "The formation energy is relative to fcc Ca, hcp Mg and rhombohedral Bi.", "Our list of phases has no other structure of this formula, so none was compared.", "Its two gaps alone don't show whether spin–orbit coupling has inverted the bands.", "Without spin–orbit coupling, the gap in r²SCAN+rVV10 of a compound of Pb, Bi or Po can be far wider than the real one, as it is in PbTe and Bi₂Te₃.", "With spin–orbit coupling a gap in r²SCAN+rVV10 is usually too narrow, unless the bands are inverted, so it needn't be nearer the real one than the gap without."], "caution": "Some of these results are doubtful; see the notes after them.", "values": {"formation_energy_eV_per_atom": -0.741, "energy_above_hull_meV_per_atom": 25, "cohesive_energy_eV_per_atom": 2.98, "band_gap_eV": 0.39, "gap_is_direct": false, "least_direct_gap_eV": 0.47, "density_g_per_cm3": 5.95, "volume_Å3_per_atom": 30.13, "magnetic_order": "none", "formation_energy_with_spin_orbit_eV_per_atom": -0.718, "band_gap_with_spin_orbit_eV": 0.09, "least_direct_gap_with_spin_orbit_eV": 0.1, "dimensions_of_bonding": 3, "is_polar": false, "nearest_neighbours_Å": {"Mg–Bi": 2.89, "Ca–Bi": 3.22}, "neighbours": {"Ca1": "7 Bi (5 at 3.27 to 3.35 and 2 at 3.79 Å) and 3 Mg (1 at 3.64 and 2 at 3.79 Å)", "Ca2": "6 Bi (2 at 3.22, 3 at 3.27 and 1 at 3.32 Å) and 5 Mg (2 at 3.81, 1 at 3.86 and 2 at 3.88 Å)", "Mg1": "4 Bi (1 at 2.90, 2 at 2.93 and 1 at 2.99 Å), 3 Mg (1 at 3.37 and 2 at 3.39 Å) and 3 Ca (1 at 3.64 and 2 at 3.81 Å)", "Mg2": "4 Bi (1 at 2.89, 2 at 2.91 and 1 at 2.96 Å), 2 Mg at 3.39 Å and 5 Ca (2 at 3.79, 1 at 3.86 and 2 at 3.88 Å)", "Bi1": "4 Mg (1 at 2.90, 2 at 2.91 and 1 at 2.99 Å) and 3 Ca (2 at 3.22 and 1 at 3.27 Å)", "Bi2": "3 Mg (1 at 2.89 and 2 at 2.93 Å) and 4 Ca (1 at 3.27, 1 at 3.32 and 2 at 3.35 Å)", "Bi3": "1 Mg at 2.96 Å, 1 Bi at 3.04 Å and 6 Ca (2 at 3.27, 2 at 3.31 and 2 at 3.79 Å)"}, "shortest_distances_of_other_pairs_Å": {"Ca–Ca": 3.93}, "lowest_mixture_of_other_formulas": [{"formula": "CaMg2Bi2", "space_group": "P-3m1", "share_of_atoms": 0.714, "formation_energy_eV_per_atom": -0.698, "structure_is_from": "the Materials Project"}, {"formula": "Ca11Bi10", "space_group": "I4/mmm", "share_of_atoms": 0.25, "formation_energy_eV_per_atom": -0.98, "structure_is_from": "the Materials Project"}, {"formula": "CaBi2", "space_group": "Cmcm", "share_of_atoms": 0.036, "formation_energy_eV_per_atom": -0.641, "structure_is_from": "the Materials Project"}], "energy_above_that_mixture_meV_per_atom": 25}, "structure": {"cell": {"a": 16.977, "b": 4.728, "c": 12.895, "beta": 125.4}, "sites": [["Ca", "4i", 0.1077, 0, 0.4586], ["Ca", "4i", 0.2351, 0, 0.828], ["Mg", "4i", 0.0829, 0, 0.1588], ["Mg", "4i", 0.4508, 0, 0.1824], ["Bi", "4i", 0.132, 0, 0.9779], ["Bi", "4i", 0.3408, 0, 0.6773], ["Bi", "4i", 0.4033, 0, 0.3702]], "relaxed_in": "r²SCAN+rVV10", "before_relaxation": {"source": "a calculated one from the Alexandria database", "space_group": "C2/m", "cell": {"a": 17.112, "b": 4.802, "c": 13.046, "beta": 125.61}, "sites": [["Ca", "4i", 0.1026, 0, 0.4527], ["Ca", "4i", 0.2353, 0, 0.8271], ["Mg", "4i", 0.0828, 0, 0.159], ["Mg", "4i", 0.4494, 0, 0.183], ["Bi", "4i", 0.1338, 0, 0.9789], ["Bi", "4i", 0.3392, 0, 0.6748], ["Bi", "4i", 0.401, 0, 0.3709]]}}, "notes_on_the_results": {"notes": ["With a gap as narrow as this crystal's, r²SCAN+rVV10 can put the wrong valley lowest, as it does in Ge.", "The relaxed crystal is itself among the listed phases, one from Alexandria.", "No moments survive from a start with parallel spins.", "The band gap is indirect, from a point near k = (0.76, 0, −0.01) to a point near k = (0.25, 0, 0.14). At their nearest, the two edges' k-points lie 0.19 Å⁻¹ apart. The least direct gap lies at a point near k = (0.34, 0, 0.1). Here k is in the reciprocal axes of the conventional cell."], "on_the_method": {"known_error": "On compounds with a large volume per atom in our tests, it missed measured formation enthalpies by 0.06 eV per atom and volumes by 1.7% on average. Its competing phases and elements may have used any of our builds. Put on one zero, their energies agreed within 0.13 meV per atom in nine of ten, but about one magnetic run in fifty ended in another state."}}, "run_times": {"relaxation_and_ground_state": ["The learned potential PET-MAD, first guess at the structure, which DFT may not use (14 atoms): 13 s on 4 vCPUs (AMD EPYC).", "r²SCAN+rVV10 single point, 2 runs (14 atoms): 14 s (36 k-points) and 18 s (24 k-points, spin-polarised) on 4 vCPUs (AMD EPYC).", "r²SCAN+rVV10 single point (14 atoms, 108 k-points): 14 s on 16 vCPUs (AMD EPYC).", "r²SCAN+rVV10 relaxation (14 atoms, 48 k-points, 6 steps): 17 s on 16 vCPUs (AMD EPYC).", "r²SCAN+rVV10 single point with band energies, 4 runs (14 atoms, 81 k-points): from 9 s (bands at 10 k-points) to 21 s (bands at 116 k-points) on 16 vCPUs (AMD EPYC), summing to 53 s.", "r²SCAN+rVV10+SOC single point with band energies, 2 runs (14 atoms, 36 k-points): 20 s (bands at 14 k-points) and 36 s (with a search for the band edges over many further k-points) on 16 vCPUs (AMD EPYC).", "Together these used 40 vCPU-minutes."]}}